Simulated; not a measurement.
{"formula": "Y2RhPdGa4", "space_group": "Amm2", "property": "electric field gradients and quadrupole couplings", "method": {"name": "r²SCAN", "program": "our DFT code", "known_error": "In our tests on 74 crystals, 83 quadrupole couplings of various elements lay typically 10% from the measured ones, and within 25% four times in five, though small ones can be far off."}, "notes": ["The gradients are for atoms at rest. Vzz is the tensor's principal value of largest size. A coupling is the size of eQVzz/h, for the isotope's tabulated quadrupole moment Q (Stone, IAEA, INDC(NDS)-0833, 2021). A site's number counts its element's sites in the structure's order.", "The gradient at Pd is what is left of large parts that cancel. In our repeats of gradients over 0.3 × 10²¹ V/m² that passed our other checks, our DFT code's and VASP's sizes differed by over a quarter at 3 of 36 sites of Pd and 12 of 55 of Pt."], "caution": "Some of these results are doubtful; see the notes after them.", "structure": {"cell": {"a": 6.615, "b": 4.35, "c": 10.122}, "sites": [["Y", "2a", 0, 0, 0], ["Y", "2b", 0.5, 0, 0.1676], ["Rh", "2a", 0, 0, 0.2861], ["Pd", "2b", 0.5, 0, 0.8798], ["Ga", "4c", 0.1936, 0, 0.7146], ["Ga", "4c", 0.3042, 0, 0.4504]], "relaxed_in": "r²SCAN", "starting_structure": "a calculated one from the Open Quantum Materials Database"}, "values": {"sites": {"Y1": {"Vzz_1e21_V_per_m2": -5.95, "asymmetry": 0.97}, "Y2": {"Vzz_1e21_V_per_m2": 3.15, "asymmetry": 0.97}, "Rh": {"Vzz_1e21_V_per_m2": -4.39, "asymmetry": 0.85}, "Pd": {"Vzz_1e21_V_per_m2": 5.06, "asymmetry": 0.72, "isotope": "105Pd", "quadrupole_coupling_size_MHz": 80.8, "highest_NQR_line_MHz": 22.4}, "Ga1": {"Vzz_1e21_V_per_m2": 6.0, "asymmetry": 0.26, "Vzz_axis": "at 78° to its shortest bond (to Ga)", "isotope": "69Ga", "quadrupole_coupling_size_MHz": 24.8, "highest_NQR_line_MHz": 12.5}, "Ga2": {"Vzz_1e21_V_per_m2": 4.23, "asymmetry": 0.6, "Vzz_axis": "along c", "isotope": "69Ga", "quadrupole_coupling_size_MHz": 17.5, "highest_NQR_line_MHz": 9.26}}}, "ground_state": {"method": "r²SCAN", "program": "our DFT code", "energy_above_hull_meV_per_atom": 14, "magnetic_order": "none"}, "notes_on_the_results": {"notes": ["By Löwdin's projections, Ga1's p orbital along the axis of Vzz holds 0.70 electrons, and the two across it 0.81 each on average; Ga2's p orbital along the axis of Vzz holds 0.72 electrons, and the two across it 0.81 each on average. These counts move charge from anions to cations, so they compare only between sites with like neighbours, and to about 0.03 electron. In our tests an imbalance of under 0.2 electron followed the gradient poorly.", "At Y1, Y2, Rh and Pd, a coarser mesh of k-points may change the gradient by up to a quarter, or by 0.04 × 10²¹ V/m² where it is small.", "Where the asymmetry is near 1, Vzz's sign and axis say little."]}, "run_times": {"this_property": ["Our DFT code, r²SCAN single point with electric field gradients, 2 runs (8 atoms): 21 s (1,350 k-points) and 34 s (2,688 k-points) on 16 vCPUs (AMD EPYC).", "Our DFT code, r²SCAN single point (8 atoms, 600 k-points): 44 s on 4 vCPUs (AMD EPYC).", "Together these used 18 vCPU-minutes."]}}